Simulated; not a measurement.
{"fragment": "Al(CH3)3", "formula": "AlC3H9", "covered_by": "CH3O*, 12 in the cell, or 8.6 a nm²", "face": "Al₃Ta(110)", "about": "Part of a network of reactions for the thermal atomic layer deposition of Al3Ta on itself. The slab was cut from the crystal at rev-vdW-DF2's lattice (a = 3.846, c = 8.550 Å), and is 8.1 Å thick, with its lowest 57% of atoms held and Al outermost. In rev-vdW-DF2 it had the lowest surface energy of 23 endings of 9 low-index faces that aren't polar, each in its smallest cell, at chemical potentials midway between those of the film's equilibria with its two neighbouring solids. In rev-vdW-DF2's tests of this slab with Cl, CO and an adatom, a finer k-mesh than the energies' moved an energy of adsorption by up to 0.01 eV (0.7%), a wider cell (where the site was the same) by 0.01 eV (0.6%), and more held layers by 0.04 eV (2.3%), where the percentages are of those energies' mean size.", "method": "Plane-wave PAW DFT in our DFT code. rev-vdW-DF2 made the structures and vibrations, from starts that learned potentials proposed, and r²SCAN+rVV10, optB88-vdW and RPBE are single points on those structures. optB88-vdW is close kin to rev-vdW-DF2, so their agreement shows little. RPBE has no dispersion, so it binds large fragments too weakly, to the slab and to each other. A star marks what is adsorbed. Energies are electronic, with no zero-point energy unless they say so. PET-MAD ran with D3 dispersion. The slab is Al66Ta18, with its lowest 48 atoms held, in a cell of 1.40 nm² by 27.5 Å, with a dipole correction. Its k-mesh is 2×2 shifted for structures and 3×3 for energies, which are extrapolated from a Gaussian smearing of 0.2 eV. Each energy had a search for lower electronic states. rev-vdW-DF2's also tested for a magnet, and the other methods have spin only where it found one. In a bond or a structure the slab's atoms are marked (s) and the layer's (l), and z is from the slab's highest atom under the layer alone. Atoms count as bonded within 1.22 times the sum of their covalent radii plus 0.1 Å, and hollows of different stacking aren't told apart. Wavenumbers are with the slab held still, so by the reduced mass the stretch of a bond to one of its atoms is too low, by up to about half where that atom is much the lighter. The layer is held still too, so the stretch of a heavy atom's bond to one of its light atoms can be several times too low. The layer's copies are spectators, and whatever the equation names is added to them. Every structure has that same count, which stay whole on the slab but are arranged anew, and its energy is taken against the layer alone, as its own search arranged it, which needn't be the lowest way. What is added can squeeze the spectators into the rest of a small cell, which can cost more than on a wide face at this coverage. Only a metal atom that is added, bare or in a complex, may bond to spectators, and not if one of its ligands is their like. Any other bond to one counts as another species, and so as another step. Whether such a layer would form, or last at a process's temperature, isn't tested here.", "the_layer_alone_in_rev-vdW-DF2": {"copies_by_their_bonds": {"O to 2 Al": 12}}, "known_errors": ["Against 9 binding energies of H, O and small molecules on Ru, Rh and Ir, derived from measurements, the mean absolute error was 0.33 eV (29% of the mean size) in rev-vdW-DF2, 0.49 (43%) in r²SCAN+rVV10, 0.33 (29%) in optB88-vdW and 0.29 (25%) in RPBE. In rev-vdW-DF2, all of them were too strong. RPBE's error is mostly that of NH₃ and two alkanes, which it binds too weakly or not at all. In rev-vdW-DF2, 7 differences between them of over 0.2 eV (0.61 on average) were 25% off, and 100% had the right sign. So rev-vdW-DF2 missed our pass mark (0.2 eV and 25%, with differences under 50% off and 85% right in sign). Trends between faces are barely tested. No measured case had a halogen, a precursor or a large ligand, or was on Mo or a compound.", "In all 26 whole reactions that were checked against tabulated enthalpies (of metal halides, carbonyls and RuO₄), all four methods put the way from the gaseous precursor to the film too far uphill, by a mean 1.6 to 1.9 eV a molecule (47% to 57% of the mean size). Their spread doesn't show this error, and how it's shared among the steps is unknown.", "That check is of clean faces. Among spectators only two values were checked, water's binding among O on Ru and CO's barrier to burning among O on Rh (with 0.44 of a layer, against the measured 0.5), and the mean absolute error was 0.18 eV (20% of the mean size) in rev-vdW-DF2, 0.33 (37%) in r²SCAN+rVV10, 0.18 (21%) in optB88-vdW and 0.27 (30%) in RPBE. These are too few for a pass.", "A lower arrangement may exist. A fragment that is no step's reactant has seldom had such a start.", "Of 161 random states and tops on covered faces, a search twice as long from another seed found one lower by over 0.1 eV for 29 (18%), by 1.12 eV at most, and only a higher one for 25. It found one for 1 of the 2 that had none.", "In 14 random cases with no spin in the narrower cells, VASP's r²SCAN+rVV10 gave the saddles' heights over their two ends within 0.008 eV of this program's on average (1.0% of their mean size), and 0.04 eV at worst."], "search": "The learned potential PET-MAD relaxed 56 starts, and then 32 changes to the lowest. The starts brought the free molecule down onto the layer or into a hole in it, or took its poses from the clean face, so a lower form may lie behind a barrier. Some were set aside, as one of the slab's atoms left its site (7 starts); it broke up (4 starts). Another learned potential relaxed the lowest again. DFT relaxed 5 of the proposed structures.", "reaction": "Al(CH3)3(g) → Al(CH3)3*", "its_energy_eV": {"covered": {"rev-vdW-DF2": -0.46, "r²SCAN+rVV10": -0.52, "optB88-vdW": -0.62, "RPBE": 0.22, "range": "0.84 eV, 185% of their mean size (0.16 eV without RPBE)", "signs": "differ, but only by RPBE's"}, "clean": {"rev-vdW-DF2": -1.18, "r²SCAN+rVV10": -1.39, "optB88-vdW": -1.12, "RPBE": -0.26}}, "rise_from_the_clean_face_eV": {"rev-vdW-DF2": 0.72, "r²SCAN+rVV10": 0.88, "optB88-vdW": 0.51, "RPBE": 0.49, "range": "0.39 eV, 60% of their mean size (0.37 eV without RPBE)", "signs": "agree"}, "entrance": {"about": "A rough estimate of what it costs to get through the layer. PET-MAD pressed the molecule through the layer onto the slab and lifted it off in several ways, and DFT relaxed only the highest point of the lowest one or two, with the height of its centre held and springs that keep its bonds from stretching far, which can raise it. A point whose layer then moved by over 0.8 Å is passed over, so the easiest way in may be lower. It lay 2.2 Å from the slab. That is no saddle, it includes any rearranging of the layer, and the factor has no entropy. In rev-vdW-DF2 it takes 1.3 eV/Å to hold it there, so it's on a steep slope, and the top lies elsewhere. The layer moved by up to 0.5 Å in that relaxation, so a point further in may lie higher.", "above_the_free_molecule_eV": {"rev-vdW-DF2": 2.13, "r²SCAN+rVV10": 2.12, "optB88-vdW": 1.86, "RPBE": 4.29, "range": "2.43 eV, 93% of their mean size (0.27 eV without RPBE)", "signs": "agree"}, "°C": [200, 300, 400], "log10_Boltzmann_factor": {"rev-vdW-DF2": [-22.7, -18.8, -16.0], "r²SCAN+rVV10": [-22.6, -18.6, -15.9], "optB88-vdW": [-19.9, -16.4, -14.0], "RPBE": [-45.7, -37.7, -32.1], "range": [25.8, 21.3, 18.1], "range_without_RPBE": [2.8, 2.4, 2.0]}}, "in_rev-vdW-DF2": {"bonded": "it lies clear of the slab", "bonded_on_the_clean_face": "Al to 2 Al and 1 Ta; C to 1 Al (×2)", "bonds_to_the_slab_Å": "none, and the nearest contact is 4.48 Å", "own_bonds_Å": {"Al1–C2": 1.97, "Al1–C6": 1.97, "Al1–C10": 1.97}, "bader_charge_e": -0.0, "bader_charges_e": {"Al1": 2.25, "C2": -0.72, "C6": -0.72, "C10": -0.71}, "work_function_eV": {"the_layer_alone": 2.62, "with_it": 2.8}, "wavenumbers_cm-1": "30 42 44 67 94 103 114 120 157 173 181 185 505 553 570 573 624 631 695 728 731 1177 1184 1188 1397 1400 1403 1406 1407 1409 2918 2919 2920 2979 2980 2983 2996 2999 3001", "to_the_nearest_spectators_Å": ["H5–H(l) 2.34", "H12–H(l) 2.40", "H3–H(l) 2.58"], "structure_Å": "Al1 0.00 0.00 5.28; C2 1.72 0.90 5.64; H3 1.74 1.93 5.24; H4 1.86 0.99 6.73; H5 2.60 0.36 5.25; C6 -0.07 -1.93 4.88; H7 0.79 -2.47 5.30; H8 -0.05 -2.10 3.79; H9 -0.99 -2.41 5.27; C10 -1.65 1.02 5.64; H11 -1.57 2.06 5.28; H12 -2.55 0.58 5.19; H13 -1.83 1.08 6.73; H(l) 2.62 -0.83 3.25; H(l) -2.73 -0.82 3.25; H(l) 1.77 2.97 2.88"}, "notes": ["Al(CH3)3* is bound differently on the clean face (Al to 2 Al and 1 Ta; C to 1 Al (×2)), so the two faces' values are of unlike states."], "doubts": ["Some of these results are doubtful; see the notes after them."], "notes_on_the_results": {"doubts": ["In rev-vdW-DF2 1 of 5 starts of Al(CH3)3* didn't stay as they were. The lowest of those moved an atom of the surface by 1.8 Å, 2.21 eV above the given state.", "In rev-vdW-DF2 2 of 5 starts of Al(CH3)3* on the clean face didn't stay as they were. The lowest of those became Al(CH3)2* + CH3*, 0.03 eV above the given state, which may be short-lived."]}, "run_times": ["a search for a fragment's layers with the learned potential PET-MAD (194 atoms): 5,577 s on 16 vCPUs (Intel Xeon).", "anneals by molecular dynamics, and relaxations with a learned potential, and not DFT (144 atoms): 123 s on one shared H100.", "relaxations with a learned potential, and not DFT, 2 runs (144 to 157 atoms): 2 to 5 s each on one shared H100.", "rev-vdW-DF2 relaxation of a slab in our DFT code, 9 runs (144 to 157 atoms): 118 to 727 s each on 16 vCPUs (AMD EPYC, Intel Xeon).", "rev-vdW-DF2 single point on a slab in our DFT code, with a search for lower electronic states, 5 runs (144 to 157 atoms): 54 to 410 s each on 16 vCPUs (AMD EPYC, Intel Xeon).", "a search for a fragment's poses with the learned potential PET-MAD (97 atoms): 1,366 s on 16 vCPUs (Intel Xeon).", "a search for a fragment's poses among spectators with the learned potential PET-MAD (157 atoms): 1,745 s on 16 vCPUs (AMD EPYC).", "r²SCAN+rVV10 single point on a slab in our DFT code, with a search for lower electronic states, 3 runs (144 to 157 atoms): 176 to 224 s each on 16 vCPUs (AMD EPYC).", "optB88-vdW single point on a slab in our DFT code, with a search for lower electronic states, 3 runs (144 to 157 atoms): 106 to 220 s each on 16 vCPUs (Intel Xeon).", "RPBE single point on a slab in our DFT code, with a search for lower electronic states, 3 runs (144 to 157 atoms): 42 to 101 s each on 16 vCPUs (AMD EPYC, Intel Xeon).", "rev-vdW-DF2 force constants of an adsorbate by finite differences in our DFT code, 3 runs (157 atoms): 491 to 951 s each on 16 vCPUs (AMD EPYC, Intel Xeon).", "rev-vdW-DF2 relaxation with a molecule's height held in our DFT code, with the learned potential PET-MAD choosing the steps (157 atoms): 115 s on 16 vCPUs (AMD EPYC)."]}